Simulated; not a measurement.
{"formula": "Ti4MoC5", "space_group": "R-3m", "property": "Bader charges", "method": {"name": "r²SCAN, with Bader's analysis of the density", "program": "our DFT code", "known_error": "In our tests on over 100 crystals, our DFT code's and VASP's mean charges of an element differed by 0.01 e in the median, and by about 0.3 e at most, in perchlorates, where our DFT code's match a calculation with all the electrons."}, "notes": ["Sites are numbered by element in the order of the structure's list, and are given only where an element's atoms differ by 0.05 e or more.", "A Bader charge is not an oxidation state: in a salt it's usually smaller, and in an alloy it also counts how the atoms share the space.", "Our own script averages the atoms' charges, and gives any maximum of the density on a bond between two like atoms of a non-metal or metalloid to those atoms.", "Electrons between the atoms, as in an electride, count as an atom's unless the density has a maximum there."], "values": {"mean_charges_e": {"Ti": 1.8, "Mo": 1.54, "C": -1.74}, "charges_of_unlike_sites_e": {"C1": -1.82, "C2": -1.81, "C3": -1.64}, "mean_basin_volumes_Å3": {"Ti": 7.8, "Mo": 10.9, "C": 11.9}}, "structure": {"cell": {"a": 3.056, "c": 37.658}, "sites": [["Ti", "6c", 0, 0, 0.1997], ["Ti", "6c", 0, 0, 0.4005], ["Mo", "3a", 0, 0, 0], ["C", "3b", 0, 0, 0.5], ["C", "6c", 0, 0, 0.0999], ["C", "6c", 0, 0, 0.2998]], "relaxed_in": "r²SCAN", "starting_structure": "a calculated one, made by putting other elements into a structure from the Materials Project or the Crystallography Open Database and relaxing it with the learned potential PET-OMat"}, "ground_state": {"method": "r²SCAN", "program": "our DFT code", "energy_above_hull_meV_per_atom": 48, "magnetic_order": "none"}, "run_times": {"this_property": ["Our DFT code, r²SCAN single point with Bader charges (10 atoms, 1,024 k-points): 17 s on 4 vCPUs (AMD EPYC)."]}}